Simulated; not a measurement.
{"formula": "Cu2CdSiS4", "space_group": "I-42m", "property": "relaxed structure and formation energy", "method": {"name": "r²SCAN", "program": "our DFT code", "known_error": "On compounds other than oxides and halides in our tests, it missed measured formation enthalpies by 0.06 eV per atom and volumes by 1.6% on average. Its competing phases and elements may have used one too. Put on one zero, their energies agreed within 0.13 meV per atom in nine of ten, but about one magnetic run in fifty ended in another state."}, "notes": ["A learned potential took the relaxation's first steps, and DFT finished it. No distortion of lower symmetry was looked for, except any that an order of spins or orbitals brings, so the crystal may be unstable against one.", "The hull is built from a list of measured and predicted phases of these elements, in the same method. Most of those were relaxed by a learned potential and then loosely by DFT, which in a few left the potential's cell as it was.", "In our tests the cohesive energies of 22 transition metals missed by 0.4 eV per atom on average, and a compound carries its elements' errors in proportion.", "The formation energy is relative to fcc Cu, hcp Cd, diamond Si and orthorhombic S₈.", "r²SCAN puts Cu's and Ag's filled d levels too high, so such a compound's gap is typically 0.6 to 1.1 eV too narrow, and can close."], "structure": {"cell": {"a": 5.457, "c": 10.252}, "sites": [["Cu", "4d", 0, 0.5, 0.25], ["Cd", "2a", 0, 0, 0], ["Si", "2b", 0, 0, 0.5], ["S", "8i", 0.2186, 0.2186, 0.3705]], "relaxed_in": "r²SCAN", "before_relaxation": {"source": "a calculated one from the Alexandria database", "space_group": "I-42m", "cell": {"a": 5.494, "c": 10.368}, "sites": [["Cu", "4d", 0, 0.5, 0.25], ["Cd", "2a", 0, 0, 0], ["Si", "2b", 0, 0, 0.5], ["S", "8i", 0.2183, 0.2183, 0.3703]]}}, "values": {"formation_energy_eV_per_atom": -0.64, "energy_above_hull_meV_per_atom": 0, "cohesive_energy_eV_per_atom": 3.81, "band_gap_eV": 1.4, "gap_is_direct": true, "least_direct_gap_eV": 1.4, "density_g_per_cm3": 4.31, "volume_Å3_per_atom": 19.08, "magnetic_order": "none", "dimensions_of_bonding": 3, "is_polar": false, "nearest_neighbours_Å": {"Si–S": 2.15, "Cu–S": 2.3, "Cd–S": 2.55}, "neighbours": {"Cu": "4 S at 2.30 Å [CuS₄ tetrahedron, angles 107 to 115°]", "Cd": "4 S at 2.55 Å [CdS₄ tetrahedron, angles 106 to 117°]", "Si": "4 S at 2.15 Å [SiS₄ tetrahedron, angles 104 to 112°]", "S": "1 Si at 2.15 Å, 2 Cu at 2.30 Å and 1 Cd at 2.55 Å"}, "shortest_distances_of_other_pairs_Å": {"Cu–Cd": 3.74, "Cu–Si": 3.74, "Cu–Cu": 3.86, "Cd–Si": 3.86}, "lowest_mixture_of_other_formulas": [{"formula": "Cu5Si2S7", "space_group": "C2", "share_of_atoms": 0.625, "formation_energy_eV_per_atom": -0.55, "structure_is_by_analogy": true}, {"formula": "Cd4SiS6", "space_group": "Cc", "share_of_atoms": 0.344, "formation_energy_eV_per_atom": -0.811, "structure_is_from": "the Materials Project"}, {"formula": "Cu4Si", "space_group": "P2_13", "share_of_atoms": 0.022, "formation_energy_eV_per_atom": -0.081, "structure_is_from": "our own calculations"}, {"formula": "Cu", "share_of_atoms": 0.009}], "energy_above_that_mixture_meV_per_atom": -16}, "measured": ["Measured on Cu2CdSiS4 (orthorhombic, Pmn21): band gap 2.45 eV.", "Measured on Cu2CdSiS4 (Pmn21): band gap 2.52 eV (powder, UV/Vis/NIR diffuse reflectance).", "Measured on Cu2CdSiS4 (orthorhombic, Pmn21): density 4.27 g/cm³ (X-ray density).", "Measured on Cu2CdSiS4 (low-temperature, orthorhombic, Pmn21): density 4.2621 g/cm³ (X-ray density).", "Measured on CdCu2SiS4 (Pmn21): volume 19.24 Å³/atom (diffraction)."], "repeats": [{"of": "relaxation and ground state", "report": ["VASP relaxed Cu₂CdSiS₄ again in r²SCAN, from our DFT code's structure but with its own starting spins, with VASP's own PAW files and energies of the elements. Our DFT code's values are in brackets.", "It has space group I-42m, with a = 5.454 Å (5.457 Å), c = 10.254 Å (10.252 Å), and no atom shifted by more than 0.002 Å within the cell.", "Formation energy: −0.645 eV per atom (−0.640).", "Volume: 19.07 Å³ per atom (19.08).", "Gap: 1.41 eV (1.40)."], "run_times": {"this_calculation": ["The learned potential PET-OMat, finite-difference Hessian to precondition DFT's relaxation (8 atoms): 16 s on 4 vCPUs (AMD EPYC)."]}}], "notes_on_the_results": {"notes": ["The Cu₅Si₂S₇ in the mixture lies 8 meV per atom below a measured form, which is in space group Cc (COD 2107232).", "Another structure of this formula, one from the Materials Project in space group Pmn2_1, lies 1 meV per atom below the crystal, which counts as a tie, and has nearly the same volume.", "No moments survive from a start with parallel spins.", "The band gap is direct, at Γ."]}, "run_times": {"relaxation_and_ground_state": ["The learned potential PET-MAD, first guess at the structure, which DFT may not use (8 atoms): 9 s on 4 vCPUs (AMD EPYC).", "Our DFT code, r²SCAN single point, 2 runs (8 atoms): 8 s (75 k-points, spin-polarised) and 10 s (245 k-points) on 4 vCPUs (AMD EPYC).", "Our DFT code, r²SCAN relaxation (8 atoms, 75 k-points, 5 steps): 10 s on 4 vCPUs (AMD EPYC).", "Our DFT code, r²SCAN single point with band energies, 2 runs (8 atoms, 75 k-points): 8 s (bands at 3 k-points) and 14 s (bands at 61 k-points) on 4 vCPUs (AMD EPYC).", "Together these used 3.9 vCPU-minutes."]}}